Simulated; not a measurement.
{"formula": "YRh2Ge2", "space_group": "P4/nmm", "property": "orbital make-up of the electronic states", "method": {"name": "r²SCAN, with Löwdin's projections of the states", "program": "our DFT code", "known_error": "In our tests on 61 crystals, our DFT code and VASP agreed within 0.05 eV on a centre and 1 point on a share nine times in ten, but another choice of orbitals often changes a share by 10 to 60% of itself, and typically moves a centre by 0.1 eV, or by 0.3 for an early metal's d and 0.7 for a metal's p."}, "notes": ["Our DFT code projects the states on free atoms' orbitals, made orthogonal by Löwdin's method, and our own script averages over energy, so counts and shares are approximate.", "A shell's centre is the mean energy of the middle 80% of its filled states, over all its element's atoms, and its marks are the means around their 10% and 90% points. Its count includes its share of the bonds, so a formally empty shell has one too.", "Energies are from the Fermi level, and states are counted down to −12 eV, or −17 for Y 4d, Ge 4s and Ge 4p. A shell may have gaps between its marks, so its centre is a mean and needn't be a level. Weight in a distant band can pull a mark far out, and the centre too.", "Densities of states are of both spins, and are converged to about 5%, except beside narrow peaks and in dips. Those at the Fermi level are averaged over about 0.1 eV, so beside a steep edge they take in its tail.", "The rest of the states lies in shells that aren't named, such as most elements' outer s, or in no orbital, as between the atoms. Most metals' empty p shells aren't projected on, so their neighbours' counts and shares take in part of that weight.", "The d shell of Y is wide enough to take in part of the neighbours' states, so its weight in the filled states and at the Fermi level can be too high."], "structure": {"origin_choice": 2, "cell": {"a": 4.19, "c": 9.983}, "sites": [["Y", "2c", 0.25, 0.25, 0.2556], ["Rh", "2a", 0.75, 0.25, 0], ["Rh", "2c", 0.25, 0.25, 0.6285], ["Ge", "2b", 0.75, 0.25, 0.5], ["Ge", "2c", 0.25, 0.25, 0.8693]], "relaxed_in": "r²SCAN", "starting_structure": "a calculated one from the Alexandria database"}, "values": {"filled_shells": {"Y 4d": {"electrons_per_atom": 1.9, "centre_eV": -2.64, "lower_mark_eV": -7.8, "upper_mark_eV": -0.3}, "Rh 4d": {"electrons_per_atom": 8.4, "centre_eV": -2.95, "lower_mark_eV": -5.0, "upper_mark_eV": -1.3}, "Ge 4s": {"electrons_per_atom": 1.3, "centre_eV": -9.42, "lower_mark_eV": -10.9, "upper_mark_eV": -4.9}, "Ge 4p": {"electrons_per_atom": 2.8, "centre_eV": -3.72, "lower_mark_eV": -6.1, "upper_mark_eV": -0.7}}, "states_at_the_fermi_level_per_eV_per_atom": 0.53, "mean_states_per_eV_per_atom_in_ranges_from_the_fermi_level": {"−1.5 to 0 eV": 0.53, "−0.3 to 0 eV": 0.51, "0 to 0.3 eV": 0.44, "0 to 1.5 eV": 0.45}, "shares_at_the_fermi_level_percent": {"Rh 4d": 33, "Y 4d": 28, "Ge 4p": 28, "Ge 4s": 4, "the rest": 7}, "states_at_the_fermi_level_per_eV_per_atom_of_its_element": {"Y 4d": 0.75, "Rh 4d": 0.44, "Ge 4s": 0.048, "Ge 4p": 0.37}}, "ground_state": {"method": "r²SCAN", "program": "our DFT code", "energy_above_hull_meV_per_atom": 40, "magnetic_order": "none"}, "notes_on_the_results": {"notes": ["Within 1.5 eV of the Fermi level the density of states, per eV and atom and averaged over about 0.1 eV, is highest (0.69) at +0.75 eV. Within 1.5 eV of the Fermi level it is lowest (0.34) at +1.15 eV.", "The remaining notes are on the crystal's structure and ground state.", "The crystal lies 40 meV per atom above another structure of this formula, a measured one (COD 1538025) in space group I4/mmm."]}, "run_times": {"this_property": ["Our DFT code, r²SCAN single point with density of states (10 atoms, 324 k-points, 1,792-point k-mesh for the density of states): 26 s on 16 vCPUs (Intel Xeon)."]}}